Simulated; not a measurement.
{"material": "amorphous Zr₀.₉Mg₀.₁O₁.₉ on 4H-SiC", "family": "amorphous insulators on GaN and silicon carbide", "design": {"channel": "4H-SiC", "host": "Zr", "guest": "Mg", "share": 0.1, "nitrogen": 0}, "what": "one periodic stack of amorphous Zr₀.₉Mg₀.₁O₁.₉ and 4H-SiC(0001), with two interfaces", "formula": "Mg3Zr29C120H24O73Si120", "method": "Quenched from the melt with the learned potential PET-MAD, and partly relaxed in r²SCAN with the channel's inner planes held. The barriers use this stack's line-up, HSE06 edges for the channel, and dielectric-dependent PBE0 edges for the vibrating glass. The channel is two mirrored halves, whose backs are capped with hydrogen and face each other across a gap.", "check_against_measurements": {"summary": "Barriers for holes were compared with 18 photoemission values from three groups, mostly of simple oxides on GaN. A change of insulator within one group's values was 0.63 eV off, against 1.03 eV for predicting no change, but among the metal oxides alone it was hardly better than predicting no change. Barriers for electrons failed the same check (1.6 eV off, no better than no change), and oxynitrides, the interface's own dipole and the other properties are unchecked.", "properties": {"barrier for holes": {"bar": "missed, with an error in a change of 0.63 eV, where 0.5 was allowed and predicting no change gives 1.03", "least_change_taken_as_resolved": "0.65 eV"}}, "failed": {"barrier for electrons": "an error in a change of 1.63 eV, against a bar of 0.50 and 1.60 for predicting no change"}}, "known_limit": "Against 12 measured cases on GaN and SiC, ten of this method's conduction edges were within about 0.8 eV, as often high as low. MgO's was about 3 eV too low, and that of an oxide of Al and Ti 1.5 eV too high. So a change in the barrier for electrons between insulators was no better than predicting none.", "caveats": ["By our own rule, a cell is partly crystallised if its cations' strongest Bragg peak is over half a perfect crystal's. Glassy ones have 0.15 to 0.4 of it, and some lie between.", "The hybrid's gaps of these glasses can miss those of real films by about 2 eV either way. Silica's is 9.9 eV against a measured 8.9 (Afanas'ev and Stesmans, 2000), and MgO's barriers on GaN are 2.3 eV for holes and 0.1 for electrons, against a measured 1.2 and 2.8 (Supardan and colleagues, 2019)."], "quench_ps": 13.8, "partly_crystallised": false, "strongest_bragg_peak_of_the_cations": 0.247, "barriers_ev": {"electrons": 0.477, "holes": 1.907}, "r2scan_gap_at_one_k_point_ev": 2.823, "largest_force_left_ev_angstrom": 0.025, "structure_from_learned_potential": {"lattice_angstrom": [[9.228, 5.328, 0.0], [-9.228, 5.328, 0.0], [0.0, 0.0, 43.921]], "sites_fractional": [["Si", 0.0033, 0.502, 0.6231], ["Si", 0.1673, 0.8329, 0.6245], ["Si", 0.0034, 0.0008, 0.6256], ["Si", 0.1663, 0.3351, 0.6251], ["Si", 0.3387, 0.6738, 0.6236], ["Si", 0.3358, 0.1721, 0.6257], ["Si", 0.4994, 0.4991, 0.6238], ["Si", 0.6665, 0.8354, 0.6224], ["Si", 0.5073, 0.0103, 0.6239], ["Si", 0.6702, 0.34, 0.6227], ["Si", 0.8363, 0.6708, 0.6233], ["Si", 0.8372, 0.1723, 0.626], ["C", 0.1706, 0.6698, 0.6094], ["C", 0.3352, 0.0032, 0.6116], ["C", 0.168, 0.1689, 0.6108], ["C", 0.3343, 0.5031, 0.6107], ["C", 0.5025, 0.8401, 0.6092], ["C", 0.5007, 0.3353, 0.6093], ["C", 0.6667, 0.6673, 0.6097], ["C", 0.8364, 0.0035, 0.6113], ["C", 0.6723, 0.1728, 0.6096], ["C", 0.8375, 0.5052, 0.6094], ["C", 0.0031, 0.836, 0.6096], ["C", 0.0014, 0.3345, 0.6097], ["Si", 0.1673, 0.6673, 0.5665], ["Si", 0.3334, 0.0006, 0.5673], ["Si", 0.1667, 0.1669, 0.5673], ["Si", 0.3331, 0.5002, 0.567], ["Si", 0.5001, 0.8346, 0.5664], ["Si", 0.4996, 0.3334, 0.5666], ["Si", 0.6665, 0.6664, 0.5665], ["Si", 0.8344, 0.0012, 0.5673], ["Si", 0.668, 0.1676, 0.5667], ["Si", 0.8341, 0.501, 0.5665], ["Si", 0.0007, 0.8339, 0.5667], ["Si", 0.9999, 0.3329, 0.5668], ["C", 0.1667, 0.5, 0.5524], ["C", 0.3333, 0.8333, 0.5524], ["C", 0.1667, 1.0, 0.5524], ["C", 0.3333, 0.3333, 0.5524], ["C", 0.5, 0.6667, 0.5524], ["C", 0.5, 0.1667, 0.5524], ["C", 0.6667, 0.5, 0.5524], ["C", 0.8333, 0.8333, 0.5524], ["C", 0.6667, 1.0, 0.5524], ["C", 0.8333, 0.3333, 0.5524], ["C", 0.0, 0.6667, 0.5524], ["C", 0.0, 0.1667, 0.5524], ["Si", 0.1667, 0.5, 0.5093], ["Si", 0.3333, 0.8333, 0.5093], ["Si", 0.1667, 1.0, 0.5093], ["Si", 0.3333, 0.3333, 0.5093], ["Si", 0.5, 0.6667, 0.5093], ["Si", 0.5, 0.1667, 0.5093], ["Si", 0.6667, 0.5, 0.5093], ["Si", 0.8333, 0.8333, 0.5093], ["Si", 0.6667, 1.0, 0.5093], ["Si", 0.8333, 0.3333, 0.5093], ["Si", 0.0, 0.6667, 0.5093], ["Si", 0.0, 0.1667, 0.5093], ["C", 0.1667, 0.6667, 0.4949], ["C", 0.3333, 0.0, 0.4949], ["C", 0.1667, 0.1667, 0.4949], ["C", 0.3333, 0.5, 0.4949], ["C", 0.5, 0.8333, 0.4949], ["C", 0.5, 0.3333, 0.4949], ["C", 0.6667, 0.6667, 0.4949], ["C", 0.8333, 0.0, 0.4949], ["C", 0.6667, 0.1667, 0.4949], ["C", 0.8333, 0.5, 0.4949], ["C", 0.0, 0.8333, 0.4949], ["C", 0.0, 0.3333, 0.4949], ["Si", 0.1667, 0.6667, 0.452], ["Si", 0.3333, 0.0, 0.452], ["Si", 0.1667, 0.1667, 0.452], ["Si", 0.3333, 0.5, 0.452], ["Si", 0.5, 0.8333, 0.452], ["Si", 0.5, 0.3333, 0.452], ["Si", 0.6667, 0.6667, 0.452], ["Si", 0.8333, 0.0, 0.452], ["Si", 0.6667, 0.1667, 0.452], ["Si", 0.8333, 0.5, 0.452], ["Si", 0.0, 0.8333, 0.452], ["Si", 0.0, 0.3333, 0.452], ["C", 1.0, 0.5, 0.4378], ["C", 0.1667, 0.8333, 0.4378], ["C", 0.0, 0.0, 0.4378], ["C", 0.1667, 0.3333, 0.4378], ["C", 0.3333, 0.6667, 0.4378], ["C", 0.3333, 0.1667, 0.4378], ["C", 0.5, 0.5, 0.4378], ["C", 0.6667, 0.8333, 0.4378], ["C", 0.5, 1.0, 0.4378], ["C", 0.6667, 0.3333, 0.4378], ["C", 0.8333, 0.6667, 0.4378], ["C", 0.8333, 0.1667, 0.4378], ["Si", 1.0, 0.5, 0.3946], ["Si", 0.1667, 0.8333, 0.3946], ["Si", 0.0, 0.0, 0.3946], ["Si", 0.1667, 0.3333, 0.3946], ["Si", 0.3333, 0.6667, 0.3946], ["Si", 0.3333, 0.1667, 0.3946], ["Si", 0.5, 0.5, 0.3946], ["Si", 0.6667, 0.8333, 0.3946], ["Si", 0.5, 1.0, 0.3946], ["Si", 0.6667, 0.3333, 0.3946], ["Si", 0.8333, 0.6667, 0.3946], ["Si", 0.8333, 0.1667, 0.3946], ["C", 0.1667, 0.6667, 0.3803], ["C", 0.3333, 0.0, 0.3803], ["C", 0.1667, 0.1667, 0.3803], ["C", 0.3333, 0.5, 0.3803], ["C", 0.5, 0.8333, 0.3803], ["C", 0.5, 0.3333, 0.3803], ["C", 0.6667, 0.6667, 0.3803], ["C", 0.8333, 0.0, 0.3803], ["C", 0.6667, 0.1667, 0.3803], ["C", 0.8333, 0.5, 0.3803], ["C", 0.0, 0.8333, 0.3803], ["C", 0.0, 0.3333, 0.3803], ["H", 0.1667, 0.6667, 0.3559], ["H", 0.3333, 0.0, 0.3559], ["H", 0.1667, 0.1667, 0.3559], ["H", 0.3333, 0.5, 0.3559], ["H", 0.5, 0.8333, 0.3559], ["H", 0.5, 0.3333, 0.3559], ["H", 0.6667, 0.6667, 0.3559], ["H", 0.8333, 0.0, 0.3559], ["H", 0.6667, 0.1667, 0.3559], ["H", 0.8333, 0.5, 0.3559], ["H", 0.0, 0.8333, 0.3559], ["H", 0.0, 0.3333, 0.3559], ["Si", 0.9998, 0.4987, 1.0], ["Si", 0.1665, 0.8336, 0.9993], ["Si", 0.9988, 0.9997, 0.9992], ["Si", 0.1673, 0.3325, 0.0002], ["Si", 0.3301, 0.6642, 0.9989], ["Si", 0.3326, 0.1648, 0.0007], ["Si", 0.5012, 0.5027, 0.9996], ["Si", 0.6642, 0.8331, 0.9987], ["Si", 0.5009, 0.0018, 0.0001], ["Si", 0.6674, 0.3365, 1.0], ["Si", 0.835, 0.6681, 0.9998], ["Si", 0.8322, 0.169, 0.9995], ["C", 0.1663, 0.6672, 0.0137], ["C", 0.3328, 0.9986, 0.0141], ["C", 0.1656, 0.1655, 0.0142], ["C", 0.3339, 0.5006, 0.014], ["C", 0.4975, 0.8324, 0.0134], ["C", 0.4997, 0.3349, 0.0139], ["C", 0.6678, 0.6678, 0.0136], ["C", 0.8317, 0.0001, 0.013], ["C", 0.6657, 0.1686, 0.0144], ["C", 0.8341, 0.5014, 0.0141], ["C", 0.0006, 0.8338, 0.0139], ["C", 0.0009, 0.333, 0.0143], ["Si", 0.1668, 0.667, 0.057], ["Si", 0.3331, 0.9995, 0.0573], ["Si", 0.1661, 0.1664, 0.0572], ["Si", 0.3335, 0.5003, 0.0572], ["Si", 0.4994, 0.833, 0.0569], ["Si", 0.5, 0.3338, 0.0572], ["Si", 0.6669, 0.6669, 0.057], ["Si", 0.8329, 0.9999, 0.0567], ["Si", 0.6664, 0.167, 0.0573], ["Si", 0.8335, 0.5003, 0.0572], ["Si", 0.0001, 0.8333, 0.0571], ["Si", 0.0002, 0.3331, 0.0572], ["C", 0.1667, 0.5, 0.0715], ["C", 0.3333, 0.8333, 0.0715], ["C", 0.1667, 1.0, 0.0715], ["C", 0.3333, 0.3333, 0.0715], ["C", 0.5, 0.6667, 0.0715], ["C", 0.5, 0.1667, 0.0715], ["C", 0.6667, 0.5, 0.0715], ["C", 0.8333, 0.8333, 0.0715], ["C", 0.6667, 1.0, 0.0715], ["C", 0.8333, 0.3333, 0.0715], ["C", 0.0, 0.6667, 0.0715], ["C", 0.0, 0.1667, 0.0715], ["Si", 0.1667, 0.5, 0.1147], ["Si", 0.3333, 0.8333, 0.1147], ["Si", 0.1667, 1.0, 0.1147], ["Si", 0.3333, 0.3333, 0.1147], ["Si", 0.5, 0.6667, 0.1147], ["Si", 0.5, 0.1667, 0.1147], ["Si", 0.6667, 0.5, 0.1147], ["Si", 0.8333, 0.8333, 0.1147], ["Si", 0.6667, 1.0, 0.1147], ["Si", 0.8333, 0.3333, 0.1147], ["Si", 0.0, 0.6667, 0.1147], ["Si", 0.0, 0.1667, 0.1147], ["C", 0.1667, 0.6667, 0.129], ["C", 0.3333, 0.0, 0.129], ["C", 0.1667, 0.1667, 0.129], ["C", 0.3333, 0.5, 0.129], ["C", 0.5, 0.8333, 0.129], ["C", 0.5, 0.3333, 0.129], ["C", 0.6667, 0.6667, 0.129], ["C", 0.8333, 0.0, 0.129], ["C", 0.6667, 0.1667, 0.129], ["C", 0.8333, 0.5, 0.129], ["C", 0.0, 0.8333, 0.129], ["C", 0.0, 0.3333, 0.129], ["Si", 0.1667, 0.6667, 0.172], ["Si", 0.3333, 0.0, 0.172], ["Si", 0.1667, 0.1667, 0.172], ["Si", 0.3333, 0.5, 0.172], ["Si", 0.5, 0.8333, 0.172], ["Si", 0.5, 0.3333, 0.172], ["Si", 0.6667, 0.6667, 0.172], ["Si", 0.8333, 0.0, 0.172], ["Si", 0.6667, 0.1667, 0.172], ["Si", 0.8333, 0.5, 0.172], ["Si", 0.0, 0.8333, 0.172], ["Si", 0.0, 0.3333, 0.172], ["C", 1.0, 0.5, 0.1862], ["C", 0.1667, 0.8333, 0.1862], ["C", 0.0, 0.0, 0.1862], ["C", 0.1667, 0.3333, 0.1862], ["C", 0.3333, 0.6667, 0.1862], ["C", 0.3333, 0.1667, 0.1862], ["C", 0.5, 0.5, 0.1862], ["C", 0.6667, 0.8333, 0.1862], ["C", 0.5, 1.0, 0.1862], ["C", 0.6667, 0.3333, 0.1862], ["C", 0.8333, 0.6667, 0.1862], ["C", 0.8333, 0.1667, 0.1862], ["Si", 1.0, 0.5, 0.2293], ["Si", 0.1667, 0.8333, 0.2293], ["Si", 0.0, 0.0, 0.2293], ["Si", 0.1667, 0.3333, 0.2293], ["Si", 0.3333, 0.6667, 0.2293], ["Si", 0.3333, 0.1667, 0.2293], ["Si", 0.5, 0.5, 0.2293], ["Si", 0.6667, 0.8333, 0.2293], ["Si", 0.5, 1.0, 0.2293], ["Si", 0.6667, 0.3333, 0.2293], ["Si", 0.8333, 0.6667, 0.2293], ["Si", 0.8333, 0.1667, 0.2293], ["C", 0.1667, 0.6667, 0.2437], ["C", 0.3333, 0.0, 0.2437], ["C", 0.1667, 0.1667, 0.2437], ["C", 0.3333, 0.5, 0.2437], ["C", 0.5, 0.8333, 0.2437], ["C", 0.5, 0.3333, 0.2437], ["C", 0.6667, 0.6667, 0.2437], ["C", 0.8333, 0.0, 0.2437], ["C", 0.6667, 0.1667, 0.2437], ["C", 0.8333, 0.5, 0.2437], ["C", 0.0, 0.8333, 0.2437], ["C", 0.0, 0.3333, 0.2437], ["H", 0.1667, 0.6667, 0.268], ["H", 0.3333, 0.0, 0.268], ["H", 0.1667, 0.1667, 0.268], ["H", 0.3333, 0.5, 0.268], ["H", 0.5, 0.8333, 0.268], ["H", 0.5, 0.3333, 0.268], ["H", 0.6667, 0.6667, 0.268], ["H", 0.8333, 0.0, 0.268], ["H", 0.6667, 0.1667, 0.268], ["H", 0.8333, 0.5, 0.268], ["H", 0.0, 0.8333, 0.268], ["H", 0.0, 0.3333, 0.268], ["O", 0.133, 0.4756, 0.7202], ["Zr", 0.8775, 0.1065, 0.8763], ["Zr", 0.0101, 0.7688, 0.8011], ["O", 0.6726, 0.348, 0.9624], ["Zr", 0.2309, 0.3639, 0.8691], ["O", 0.6465, 0.8217, 0.6598], ["O", 0.5506, 0.5237, 0.7204], ["O", 0.764, 0.5174, 0.8537], ["O", 0.0443, 0.6352, 0.8327], ["Zr", 0.3397, 0.3159, 0.9359], ["O", 0.4288, 0.803, 0.9084], ["O", 0.5232, 0.3736, 0.9118], ["O", 0.8344, 0.6825, 0.6609], ["O", 0.3975, 0.603, 0.8134], ["Zr", 0.7884, 0.7442, 0.8676], ["Zr", 0.3483, 0.9142, 0.9269], ["O", 0.6724, 0.6715, 0.8269], ["Zr", 0.3953, 0.3234, 0.6988], ["O", 0.7784, 0.3116, 0.7688], ["O", 0.9091, 0.0711, 0.7217], ["O", 0.1616, 0.334, 0.6624], ["Zr", 0.7319, 0.9855, 0.7512], ["O", 0.0818, 0.1658, 0.8512], ["Zr", 0.2131, 0.6061, 0.8129], ["O", 0.5856, 0.4603, 0.7786], ["O", 0.0166, 0.5055, 0.6599], ["O", 0.6445, 0.8181, 0.9618], ["O", 0.8717, 0.596, 0.7725], ["O", 0.6261, 0.0459, 0.7203], ["Zr", 0.1348, 0.0151, 0.8673], ["O", 0.0382, 0.3014, 0.8998], ["Zr", 0.7194, 0.5111, 0.9268], ["O", 0.0076, 0.9862, 0.6628], ["O", 0.1438, 0.9693, 0.7271], ["O", 0.6746, 0.348, 0.6595], ["O", 0.1671, 0.8388, 0.9612], ["Mg", 0.5777, 0.2746, 0.7637], ["O", 0.3207, 0.4872, 0.9108], ["O", 0.7338, 0.9111, 0.8523], ["O", 0.3294, 0.0652, 0.85], ["O", 0.6445, 0.6631, 0.9039], ["Zr", 0.7196, 0.6577, 0.7589], ["Zr", 0.6615, 0.6679, 0.6882], ["O", 0.3321, 0.1648, 0.9635], ["Zr", 0.1238, 0.4704, 0.931], ["O", 0.4987, 0.4954, 0.6619], ["Zr", 0.6836, 0.185, 0.9321], ["Zr", 0.5032, 0.6921, 0.9299], ["O", 0.7903, 0.3787, 0.9072], ["O", 0.2036, 0.9459, 0.7933], ["O", 0.3898, 0.8331, 0.822], ["O", 0.6362, 0.7879, 0.7741], ["Zr", 0.0009, 0.848, 0.9324], ["O", 0.8416, 0.1838, 0.6638], ["Zr", 0.9706, 0.4906, 0.752], ["Mg", 0.0442, 0.0584, 0.752], ["O", 0.3206, 0.6516, 0.961], ["Zr", 0.1655, 0.6293, 0.6904], ["O", 0.1542, 0.8149, 0.6624], ["Zr", 0.843, 0.2304, 0.802], ["Zr", 0.0163, 0.8422, 0.6923], ["O", 0.572, 0.2462, 0.8144], ["Zr", 0.4194, 0.0315, 0.8117], ["O", 0.3499, 0.695, 0.6616], ["O", 0.0948, 0.5893, 0.9011], ["O", 0.9117, 0.8527, 0.774], ["O", 0.8306, 0.7341, 0.7175], ["O", 0.6479, 0.024, 0.7963], ["O", 0.5034, 0.0104, 0.9623], ["O", 0.4173, 0.3716, 0.8516], ["O", 0.043, 0.4252, 0.7885], ["O", 0.2495, 0.2006, 0.8975], ["Zr", 0.5767, 0.8051, 0.8172], ["O", 0.915, 0.1206, 0.7782], ["O", 0.18, 0.3374, 0.9625], ["O", 0.3442, 0.1888, 0.6626], ["O", 0.3391, 0.8094, 0.7158], ["O", 0.1474, 0.4762, 0.8502], ["O", 0.5311, 0.0294, 0.6617], ["O", 0.1768, 0.9165, 0.9045], ["O", 0.5334, 0.261, 0.7173], ["Zr", 0.0263, 0.2656, 0.6996], ["O", 0.2057, 0.2542, 0.7195], ["O", 0.9992, 0.989, 0.9621], ["O", 0.8411, 0.6714, 0.9616], ["O", 0.1566, 0.6986, 0.7741], ["O", 0.4855, 0.1011, 0.9081], ["O", 0.0502, 0.6829, 0.7178], ["O", 0.8222, 0.1792, 0.963], ["O", 0.9823, 0.8472, 0.8421], ["O", 0.8707, 0.3368, 0.7143], ["O", 0.4354, 0.0556, 0.7646], ["Mg", 0.4456, 0.2244, 0.8801], ["O", 0.7325, 0.0683, 0.9057], ["Zr", 0.5915, 0.4472, 0.825], ["Zr", 0.9478, 0.4881, 0.8687], ["Zr", 0.2543, 0.8878, 0.7483], ["O", 0.5021, 0.5061, 0.9614], ["O", 0.0044, 0.4948, 0.9631], ["O", 0.6296, 0.8076, 0.7169], ["Zr", 0.6822, 0.2288, 0.6932], ["Zr", 0.5192, 0.8727, 0.6911], ["O", 0.8589, 0.2654, 0.8485], ["O", 0.8894, 0.6743, 0.9021], ["O", 0.9394, 0.9454, 0.8949]]}, "structure_after_r2scan": {"lattice_angstrom": [[9.228, 5.328, 0.0], [-9.228, 5.328, 0.0], [0.0, 0.0, 43.921]], "sites_fractional": [["Si", 0.0011, 0.5003, 0.6231], ["Si", 0.1662, 0.8316, 0.6246], ["Si", 0.0027, 0.0001, 0.6255], ["Si", 0.1648, 0.3339, 0.6247], ["Si", 0.3364, 0.6714, 0.6235], ["Si", 0.3351, 0.1702, 0.6252], ["Si", 0.4988, 0.498, 0.6239], ["Si", 0.6654, 0.8339, 0.6226], ["Si", 0.5059, 0.0082, 0.6238], ["Si", 0.6685, 0.3381, 0.6231], ["Si", 0.8356, 0.6699, 0.6234], ["Si", 0.8362, 0.1703, 0.6258], ["C", 0.1688, 0.6682, 0.6095], ["C", 0.3341, 0.0014, 0.6114], ["C", 0.1673, 0.1678, 0.6106], ["C", 0.3337, 0.5018, 0.6107], ["C", 0.5013, 0.8381, 0.6093], ["C", 0.5002, 0.3343, 0.6093], ["C", 0.6661, 0.6664, 0.6098], ["C", 0.8353, 0.0017, 0.6113], ["C", 0.671, 0.1714, 0.6096], ["C", 0.8356, 0.5037, 0.6095], ["C", 0.0023, 0.8352, 0.6097], ["C", 0.0, 0.3335, 0.6095], ["Si", 0.1671, 0.667, 0.5666], ["Si", 0.3332, 0.0001, 0.5673], ["Si", 0.1665, 0.1666, 0.5673], ["Si", 0.3331, 0.5, 0.567], ["Si", 0.4999, 0.8343, 0.5664], ["Si", 0.4996, 0.3333, 0.5666], ["Si", 0.6664, 0.6661, 0.5666], ["Si", 0.8341, 0.0008, 0.5673], ["Si", 0.6678, 0.1675, 0.5667], ["Si", 0.8337, 0.5007, 0.5666], ["Si", 0.0006, 0.8337, 0.5668], ["Si", 0.9996, 0.3328, 0.5668], ["C", 0.1667, 0.5, 0.5524], ["C", 0.3333, 0.8333, 0.5524], ["C", 0.1667, 1.0, 0.5524], ["C", 0.3333, 0.3333, 0.5524], ["C", 0.5, 0.6667, 0.5524], ["C", 0.5, 0.1667, 0.5524], ["C", 0.6667, 0.5, 0.5524], ["C", 0.8333, 0.8333, 0.5524], ["C", 0.6667, 1.0, 0.5524], ["C", 0.8333, 0.3333, 0.5524], ["C", 0.0, 0.6667, 0.5524], ["C", 0.0, 0.1667, 0.5524], ["Si", 0.1667, 0.5, 0.5093], ["Si", 0.3333, 0.8333, 0.5093], ["Si", 0.1667, 1.0, 0.5093], ["Si", 0.3333, 0.3333, 0.5093], ["Si", 0.5, 0.6667, 0.5093], ["Si", 0.5, 0.1667, 0.5093], ["Si", 0.6667, 0.5, 0.5093], ["Si", 0.8333, 0.8333, 0.5093], ["Si", 0.6667, 1.0, 0.5093], ["Si", 0.8333, 0.3333, 0.5093], ["Si", 0.0, 0.6667, 0.5093], ["Si", 0.0, 0.1667, 0.5093], ["C", 0.1667, 0.6667, 0.4949], ["C", 0.3333, 0.0, 0.4949], ["C", 0.1667, 0.1667, 0.4949], ["C", 0.3333, 0.5, 0.4949], ["C", 0.5, 0.8333, 0.4949], ["C", 0.5, 0.3333, 0.4949], ["C", 0.6667, 0.6667, 0.4949], ["C", 0.8333, 0.0, 0.4949], ["C", 0.6667, 0.1667, 0.4949], ["C", 0.8333, 0.5, 0.4949], ["C", 0.0, 0.8333, 0.4949], ["C", 0.0, 0.3333, 0.4949], ["Si", 0.1667, 0.6667, 0.452], ["Si", 0.3333, 0.0, 0.452], ["Si", 0.1667, 0.1667, 0.452], ["Si", 0.3333, 0.5, 0.452], ["Si", 0.5, 0.8333, 0.452], ["Si", 0.5, 0.3333, 0.452], ["Si", 0.6667, 0.6667, 0.452], ["Si", 0.8333, 0.0, 0.452], ["Si", 0.6667, 0.1667, 0.452], ["Si", 0.8333, 0.5, 0.452], ["Si", 0.0, 0.8333, 0.452], ["Si", 0.0, 0.3333, 0.452], ["C", 1.0, 0.5, 0.4378], ["C", 0.1667, 0.8333, 0.4378], ["C", 0.0, 0.0, 0.4378], ["C", 0.1667, 0.3333, 0.4378], ["C", 0.3333, 0.6667, 0.4378], ["C", 0.3333, 0.1667, 0.4378], ["C", 0.5, 0.5, 0.4378], ["C", 0.6667, 0.8333, 0.4378], ["C", 0.5, 1.0, 0.4378], ["C", 0.6667, 0.3333, 0.4378], ["C", 0.8333, 0.6667, 0.4378], ["C", 0.8333, 0.1667, 0.4378], ["Si", 1.0, 0.5, 0.3946], ["Si", 0.1667, 0.8333, 0.3946], ["Si", 0.0, 0.0, 0.3946], ["Si", 0.1667, 0.3333, 0.3946], ["Si", 0.3333, 0.6667, 0.3946], ["Si", 0.3333, 0.1667, 0.3946], ["Si", 0.5, 0.5, 0.3946], ["Si", 0.6667, 0.8333, 0.3946], ["Si", 0.5, 1.0, 0.3946], ["Si", 0.6667, 0.3333, 0.3946], ["Si", 0.8333, 0.6667, 0.3946], ["Si", 0.8333, 0.1667, 0.3946], ["C", 0.1667, 0.6667, 0.3803], ["C", 0.3333, 0.0, 0.3803], ["C", 0.1667, 0.1667, 0.3803], ["C", 0.3333, 0.5, 0.3803], ["C", 0.5, 0.8333, 0.3803], ["C", 0.5, 0.3333, 0.3803], ["C", 0.6667, 0.6667, 0.3803], ["C", 0.8333, 0.0, 0.3803], ["C", 0.6667, 0.1667, 0.3803], ["C", 0.8333, 0.5, 0.3803], ["C", 0.0, 0.8333, 0.3803], ["C", 0.0, 0.3333, 0.3803], ["H", 0.1667, 0.6667, 0.3559], ["H", 0.3333, 0.0, 0.3559], ["H", 0.1667, 0.1667, 0.3559], ["H", 0.3333, 0.5, 0.3559], ["H", 0.5, 0.8333, 0.3559], ["H", 0.5, 0.3333, 0.3559], ["H", 0.6667, 0.6667, 0.3559], ["H", 0.8333, 0.0, 0.3559], ["H", 0.6667, 0.1667, 0.3559], ["H", 0.8333, 0.5, 0.3559], ["H", 0.0, 0.8333, 0.3559], ["H", 0.0, 0.3333, 0.3559], ["Si", 0.9988, 0.4964, 1.0], ["Si", 0.165, 0.8309, 0.9997], ["Si", 0.9973, 0.9967, 0.9992], ["Si", 0.1658, 0.3295, 0.0004], ["Si", 0.3285, 0.6615, 0.999], ["Si", 0.3313, 0.1622, 0.0011], ["Si", 0.4993, 0.4992, 0.9998], ["Si", 0.6623, 0.8299, 0.9988], ["Si", 0.4991, 0.9986, 0.0003], ["Si", 0.6661, 0.3332, 0.0002], ["Si", 0.8329, 0.6648, 0.0001], ["Si", 0.8312, 0.1662, 0.9996], ["C", 0.1651, 0.6648, 0.0138], ["C", 0.3317, 0.9964, 0.0143], ["C", 0.1641, 0.1629, 0.0143], ["C", 0.3326, 0.4981, 0.014], ["C", 0.4963, 0.8299, 0.0135], ["C", 0.4987, 0.3323, 0.0141], ["C", 0.6662, 0.6652, 0.0137], ["C", 0.8304, 0.9975, 0.0129], ["C", 0.6645, 0.1658, 0.0144], ["C", 0.833, 0.4988, 0.0141], ["C", 0.9989, 0.8311, 0.014], ["C", 0.9997, 0.3307, 0.0143], ["Si", 0.1666, 0.6665, 0.057], ["Si", 0.3329, 0.999, 0.0573], ["Si", 0.1657, 0.1658, 0.0572], ["Si", 0.3333, 0.4999, 0.0571], ["Si", 0.4991, 0.8325, 0.0568], ["Si", 0.4999, 0.3334, 0.0572], ["Si", 0.6665, 0.6664, 0.057], ["Si", 0.8326, 0.9994, 0.0566], ["Si", 0.6662, 0.1665, 0.0572], ["Si", 0.8334, 0.4998, 0.0572], ["Si", 0.9998, 0.8328, 0.0571], ["Si", 1.0, 0.3327, 0.0572], ["C", 0.1667, 0.5, 0.0715], ["C", 0.3333, 0.8333, 0.0715], ["C", 0.1667, 1.0, 0.0715], ["C", 0.3333, 0.3333, 0.0715], ["C", 0.5, 0.6667, 0.0715], ["C", 0.5, 0.1667, 0.0715], ["C", 0.6667, 0.5, 0.0715], ["C", 0.8333, 0.8333, 0.0715], ["C", 0.6667, 1.0, 0.0715], ["C", 0.8333, 0.3333, 0.0715], ["C", 0.0, 0.6667, 0.0715], ["C", 0.0, 0.1667, 0.0715], ["Si", 0.1667, 0.5, 0.1147], ["Si", 0.3333, 0.8333, 0.1147], ["Si", 0.1667, 1.0, 0.1147], ["Si", 0.3333, 0.3333, 0.1147], ["Si", 0.5, 0.6667, 0.1147], ["Si", 0.5, 0.1667, 0.1147], ["Si", 0.6667, 0.5, 0.1147], ["Si", 0.8333, 0.8333, 0.1147], ["Si", 0.6667, 1.0, 0.1147], ["Si", 0.8333, 0.3333, 0.1147], ["Si", 0.0, 0.6667, 0.1147], ["Si", 0.0, 0.1667, 0.1147], ["C", 0.1667, 0.6667, 0.129], ["C", 0.3333, 0.0, 0.129], ["C", 0.1667, 0.1667, 0.129], ["C", 0.3333, 0.5, 0.129], ["C", 0.5, 0.8333, 0.129], ["C", 0.5, 0.3333, 0.129], ["C", 0.6667, 0.6667, 0.129], ["C", 0.8333, 0.0, 0.129], ["C", 0.6667, 0.1667, 0.129], ["C", 0.8333, 0.5, 0.129], ["C", 0.0, 0.8333, 0.129], ["C", 0.0, 0.3333, 0.129], ["Si", 0.1667, 0.6667, 0.172], ["Si", 0.3333, 0.0, 0.172], ["Si", 0.1667, 0.1667, 0.172], ["Si", 0.3333, 0.5, 0.172], ["Si", 0.5, 0.8333, 0.172], ["Si", 0.5, 0.3333, 0.172], ["Si", 0.6667, 0.6667, 0.172], ["Si", 0.8333, 0.0, 0.172], ["Si", 0.6667, 0.1667, 0.172], ["Si", 0.8333, 0.5, 0.172], ["Si", 0.0, 0.8333, 0.172], ["Si", 0.0, 0.3333, 0.172], ["C", 1.0, 0.5, 0.1862], ["C", 0.1667, 0.8333, 0.1862], ["C", 0.0, 0.0, 0.1862], ["C", 0.1667, 0.3333, 0.1862], ["C", 0.3333, 0.6667, 0.1862], ["C", 0.3333, 0.1667, 0.1862], ["C", 0.5, 0.5, 0.1862], ["C", 0.6667, 0.8333, 0.1862], ["C", 0.5, 1.0, 0.1862], ["C", 0.6667, 0.3333, 0.1862], ["C", 0.8333, 0.6667, 0.1862], ["C", 0.8333, 0.1667, 0.1862], ["Si", 1.0, 0.5, 0.2293], ["Si", 0.1667, 0.8333, 0.2293], ["Si", 0.0, 0.0, 0.2293], ["Si", 0.1667, 0.3333, 0.2293], ["Si", 0.3333, 0.6667, 0.2293], ["Si", 0.3333, 0.1667, 0.2293], ["Si", 0.5, 0.5, 0.2293], ["Si", 0.6667, 0.8333, 0.2293], ["Si", 0.5, 1.0, 0.2293], ["Si", 0.6667, 0.3333, 0.2293], ["Si", 0.8333, 0.6667, 0.2293], ["Si", 0.8333, 0.1667, 0.2293], ["C", 0.1667, 0.6667, 0.2437], ["C", 0.3333, 0.0, 0.2437], ["C", 0.1667, 0.1667, 0.2437], ["C", 0.3333, 0.5, 0.2437], ["C", 0.5, 0.8333, 0.2437], ["C", 0.5, 0.3333, 0.2437], ["C", 0.6667, 0.6667, 0.2437], ["C", 0.8333, 0.0, 0.2437], ["C", 0.6667, 0.1667, 0.2437], ["C", 0.8333, 0.5, 0.2437], ["C", 0.0, 0.8333, 0.2437], ["C", 0.0, 0.3333, 0.2437], ["H", 0.1667, 0.6667, 0.268], ["H", 0.3333, 0.0, 0.268], ["H", 0.1667, 0.1667, 0.268], ["H", 0.3333, 0.5, 0.268], ["H", 0.5, 0.8333, 0.268], ["H", 0.5, 0.3333, 0.268], ["H", 0.6667, 0.6667, 0.268], ["H", 0.8333, 0.0, 0.268], ["H", 0.6667, 0.1667, 0.268], ["H", 0.8333, 0.5, 0.268], ["H", 0.0, 0.8333, 0.268], ["H", 0.0, 0.3333, 0.268], ["O", 0.1329, 0.4701, 0.7201], ["Zr", 0.8731, 0.0901, 0.8775], ["Zr", 0.0057, 0.7459, 0.8023], ["O", 0.6705, 0.3411, 0.9626], ["Zr", 0.2287, 0.3494, 0.8691], ["O", 0.6451, 0.8192, 0.66], ["O", 0.566, 0.5188, 0.7204], ["O", 0.7594, 0.5009, 0.8541], ["O", 0.0378, 0.6119, 0.8327], ["Zr", 0.3361, 0.3076, 0.936], ["O", 0.4259, 0.7928, 0.9086], ["O", 0.5197, 0.3619, 0.9122], ["O", 0.8357, 0.683, 0.6611], ["O", 0.3953, 0.586, 0.8138], ["Zr", 0.7845, 0.7298, 0.8678], ["Zr", 0.3436, 0.9021, 0.9273], ["O", 0.6693, 0.6561, 0.8271], ["Zr", 0.408, 0.3194, 0.6978], ["O", 0.7768, 0.2901, 0.769], ["O", 0.9117, 0.0628, 0.7233], ["O", 0.1568, 0.3335, 0.6617], ["Zr", 0.7247, 0.973, 0.7506], ["O", 0.0785, 0.1511, 0.8515], ["Zr", 0.2107, 0.5874, 0.8127], ["O", 0.5811, 0.444, 0.7787], ["O", 0.0096, 0.5029, 0.66], ["O", 0.6415, 0.8122, 0.9618], ["O", 0.8655, 0.5739, 0.7723], ["O", 0.6256, 0.0382, 0.7194], ["Zr", 0.132, 0.0005, 0.8673], ["O", 0.032, 0.288, 0.9], ["Zr", 0.7156, 0.5016, 0.9272], ["O", 0.0072, 0.9883, 0.663], ["O", 0.1411, 0.9642, 0.7283], ["O", 0.6703, 0.3441, 0.6601], ["O", 0.1648, 0.8341, 0.9616], ["Mg", 0.5761, 0.2566, 0.7638], ["O", 0.3154, 0.4758, 0.9109], ["O", 0.7295, 0.8956, 0.8526], ["O", 0.3258, 0.0506, 0.8503], ["O", 0.6394, 0.6514, 0.904], ["Zr", 0.7165, 0.6399, 0.7588], ["Zr", 0.6645, 0.6678, 0.6882], ["O", 0.331, 0.161, 0.9639], ["Zr", 0.1176, 0.4579, 0.9313], ["O", 0.5006, 0.4946, 0.662], ["Zr", 0.6794, 0.175, 0.9327], ["Zr", 0.5006, 0.6831, 0.9305], ["O", 0.7859, 0.3673, 0.9075], ["O", 0.1975, 0.9268, 0.7942], ["O", 0.3864, 0.8157, 0.8218], ["O", 0.6384, 0.7757, 0.7739], ["Zr", 0.9966, 0.8398, 0.9331], ["O", 0.8391, 0.1785, 0.6635], ["Zr", 0.9687, 0.4733, 0.7523], ["Mg", 0.0265, 0.0258, 0.756], ["O", 0.3184, 0.648, 0.961], ["Zr", 0.1588, 0.6225, 0.6903], ["O", 0.1529, 0.8135, 0.6624], ["Zr", 0.8424, 0.2116, 0.8024], ["Zr", 0.017, 0.8444, 0.6923], ["O", 0.5652, 0.2295, 0.8144], ["Zr", 0.4147, 0.0139, 0.8118], ["O", 0.3441, 0.69, 0.6615], ["O", 0.0889, 0.5736, 0.9005], ["O", 0.9088, 0.829, 0.7757], ["O", 0.8331, 0.7418, 0.7179], ["O", 0.642, 0.0076, 0.7962], ["O", 0.5004, 0.0038, 0.9625], ["O", 0.4132, 0.3559, 0.8518], ["O", 0.0413, 0.4051, 0.7883], ["O", 0.246, 0.1881, 0.8979], ["Zr", 0.575, 0.7903, 0.817], ["O", 0.9069, 0.0934, 0.78], ["O", 0.1769, 0.3311, 0.9627], ["O", 0.3438, 0.1832, 0.6622], ["O", 0.3337, 0.8015, 0.7158], ["O", 0.1434, 0.4583, 0.85], ["O", 0.5286, 0.0245, 0.6615], ["O", 0.1723, 0.9037, 0.9049], ["O", 0.5387, 0.2516, 0.7175], ["Zr", 0.0341, 0.2575, 0.6998], ["O", 0.2188, 0.2603, 0.7167], ["O", 0.9976, 0.9841, 0.9621], ["O", 0.8373, 0.6654, 0.9619], ["O", 0.1505, 0.6803, 0.7744], ["O", 0.4812, 0.0886, 0.9085], ["O", 0.0484, 0.6802, 0.7181], ["O", 0.8225, 0.1761, 0.963], ["O", 0.98, 0.8291, 0.8431], ["O", 0.8724, 0.3263, 0.7147], ["O", 0.4282, 0.0385, 0.7647], ["Mg", 0.4429, 0.2114, 0.8805], ["O", 0.7283, 0.0561, 0.9066], ["Zr", 0.5871, 0.431, 0.825], ["Zr", 0.9419, 0.4663, 0.8687], ["Zr", 0.2446, 0.8723, 0.7485], ["O", 0.4986, 0.4994, 0.9614], ["O", 0.0034, 0.4908, 0.9631], ["O", 0.6165, 0.7953, 0.717], ["Zr", 0.6873, 0.2218, 0.6922], ["Zr", 0.5118, 0.8647, 0.6905], ["O", 0.8529, 0.2463, 0.8488], ["O", 0.8845, 0.6644, 0.9031], ["O", 0.9351, 0.9332, 0.8952]]}, "definitions": "The barrier for holes is the channel's valence edge less the insulator's, and that for electrons is the insulator's conduction edge less the channel's. By our own rule, the glass's valence edge passes over one filled level for every 20 anions, which in oxides usually puts it 0.2 to 0.7 eV under the highest, and with nitrogen can put it further. Its conduction edge passes over up to as many empty levels that are spread over fewer than ten atoms.", "run_times": ["r²SCAN and HSE06 on the channel's crystal (8 atoms): 8 s on 16 vCPUs (Intel Xeon).", "melt, quench and vibrations of the glass with PET-MAD, 6 runs (104 atoms): 2,527 to 2,628 s each on 4 vCPUs (AMD EPYC).", "r²SCAN relaxation of the glass in the DFT code, 6 runs (104 atoms): 164 to 568 s each on 16 vCPUs (AMD EPYC).", "levels of the glass in the DFT code, once with HSE06 and twice with dielectric-dependent PBE0, 6 runs (104 atoms): 197 to 679 s each on 16 vCPUs (AMD EPYC, Intel Xeon).", "melt and quench of the insulator on the channel with PET-MAD, 10 runs (273 atoms): 1,093 to 2,692 s each on 16 vCPUs (AMD EPYC).", "r²SCAN relaxation of the stack in the DFT code, 10 runs (369 atoms): 146 to 376 s each on 16 vCPUs (AMD EPYC, Intel Xeon)."]}